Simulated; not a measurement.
{"formula": "Mg3PdIn3", "space_group": "P6_3/mmc", "property": "relaxed structure and formation energy", "method": {"name": "r²SCAN", "program": "dft", "known_error": "On alloys and other crystals with few anions or none in our tests, it missed measured formation enthalpies by 0.05 eV per atom and volumes by 1.5% on average. Its competing phases and elements may have used any of our builds. Put on one zero, their energies agreed within 0.13 meV per atom in nine of ten, but about one magnetic run in fifty ended in another state."}, "notes": ["A learned potential took the relaxation's first steps, and DFT finished it. No distortion of lower symmetry was looked for, except any that an order of spins or orbitals brings, so the crystal may be unstable against one.", "The hull is built from a list of measured and predicted phases of these elements, in the same method. Most of those were relaxed by a learned potential and then loosely by DFT, which in a few left the potential's cell as it was.", "In our tests the cohesive energies of 22 transition metals missed by 0.4 eV per atom on average, and a compound carries its elements' errors in proportion.", "The states at the Fermi level are averaged over about 0.1 eV.", "The formation energy is relative to hcp Mg, fcc Pd (ferromagnetic in r²SCAN, unlike the real metal; the moments lower that metal by about 10 meV per Pd atom) and tetragonal In.", "Our list of phases has no other structure of this formula, so none was compared."], "values": {"formation_energy_eV_per_atom": -0.257, "energy_above_hull_meV_per_atom": 64, "cohesive_energy_eV_per_atom": 2.6, "band_gap_eV": 0.0, "states_at_fermi_level_per_eV_per_atom": 0.31, "unenhanced_sommerfeld_coefficient_mJ_per_K2_per_mol_of_atoms": 0.73, "density_g_per_cm3": 5.85, "volume_Å3_per_atom": 21.26, "magnetic_order": "none", "dimensions_of_bonding": 3, "is_polar": false, "nearest_neighbours_Å": {"Mg–Pd": 2.8, "Pd–In": 2.83}, "neighbours": {"Mg": "3 Pd (2 at 2.80 and 1 at 3.38 Å), 4 Mg (2 at 2.81 and 2 at 2.90 Å) and 6 In (2 at 3.14 and 4 at 3.33 Å)", "Pd": "9 Mg (6 at 2.80 and 3 at 3.38 Å) and 3 In at 2.83 Å", "In": "1 Pd at 2.83 Å, 6 Mg (2 at 3.14 and 4 at 3.33 Å) and 4 In at 3.16 Å"}, "lowest_mixture_of_other_formulas": [{"formula": "Mg5Pd2In4", "space_group": "Pbam", "share_of_atoms": 0.673, "formation_energy_eV_per_atom": -0.38, "structure_is_from": "Alexandria"}, {"formula": "MgIn", "space_group": "P4/mmm", "share_of_atoms": 0.204, "formation_energy_eV_per_atom": -0.136, "structure_is_from": "the Materials Project"}, {"formula": "MgPdIn4", "space_group": "I4/mcm", "share_of_atoms": 0.122, "formation_energy_eV_per_atom": -0.306, "structure_is_from": "Alexandria"}], "energy_above_that_mixture_meV_per_atom": 64}, "structure": {"cell": {"a": 8.75, "c": 4.488}, "sites": [["Mg", "6h", 0.556, 0.112, 0.25], ["Pd", "2c", "1/3", "2/3", 0.25], ["In", "6h", 0.1466, 0.2932, 0.25]], "relaxed_in": "r²SCAN", "before_relaxation": {"source": "a calculated one from the Alexandria database", "space_group": "P6_3/mmc", "cell": {"a": 8.9, "c": 4.474}, "sites": [["Mg", "6h", 0.5572, 0.1144, 0.25], ["Pd", "2c", "1/3", "2/3", 0.25], ["In", "6h", 0.1471, 0.2942, 0.25]]}}, "notes_on_the_results": {"notes": ["No moments survive from a start with parallel spins."]}, "run_times": {"relaxation_and_ground_state": ["The learned potential PET-MAD, first guess at the structure, which DFT may not use (14 atoms): 15 s on 4 vCPUs (AMD EPYC).", "r²SCAN single point, 4 runs (14 atoms): from 13 s (128 k-points, light settings) to 35 s (396 k-points) on 4 vCPUs (Intel Xeon), summing to 92 s.", "r²SCAN relaxation (14 atoms, 200 k-points, 5 steps): 10 s on 16 vCPUs (Intel Xeon).", "r²SCAN single point with band energies (14 atoms, 225 k-points, bands at 98 k-points): 12 s on 16 vCPUs (Intel Xeon).", "Together these used 13 vCPU-minutes."]}}